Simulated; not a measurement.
{"reaction": "AlMe2(OPh) → AlMe2 + OPh", "what": "Loss of OPh from dimethyl(phenoxo)aluminium as a radical, in the gas", "ligands": {"Me": "methyl", "OPh": "phenoxo"}, "about": "Each species is calculated as one uncharged molecule in vacuum, in its lowest form found, whatever its form in a real solid, liquid or vapour. Molecules are chosen to fill series, and some have never been made.", "series": ["Loss of OPh from MMe2(OPh) as a radical, in the gas", "Loss of X from AlMe2X as a radical, in the gas"], "method": {"program": "The DFT code, in Gaussian basis sets, with all electrons and scalar relativity (X2C).", "structures": "Shapes, conformers and spins were searched with the learned potential OrbMol-v2. The lowest few of each spin were then relaxed in PBE0-D3(BJ), which also gave the harmonic vibrations. That used x2c-TZVPPall on C and H, and the energies' basis on other atoms.", "energies": "Single points on those structures, each with a search for lower electronic states, in x2c-TZVPPall (quadruple zeta from K on) with added diffuse functions, and with no counterpoise correction. Open shells are unrestricted, and so is a singlet where that lowers it. Each species has the spin that is lowest in ωB97M-V, which is the main method. ωB97M(2) is a double hybrid.", "CCSD(T)": "On restricted Hartree–Fock orbitals, in x2c-TZVPPall, plus MP2's change on going to x2c-QZVPPall with added diffuse functions. Hf to Hg instead have cc-pwCVTZ-PP and cc-pwCVQZ-PP, with core potentials. The valence is correlated, with any shells just under it, and the rest is frozen. It isn't extrapolated to a complete basis.", "thermal_terms": "An ideal gas at 1 bar, of rigid rotors with PBE0-D3(BJ)'s unscaled harmonic vibrations. The entropy of modes under about 100 cm⁻¹ is damped by Grimme's formula. Only one conformer counts, so entropies and free energies of floppy molecules are rough. All the methods share these terms, and the spin–orbit shift.", "charges_and_bond_orders": "Intrinsic charges and spin populations come from the DFT code's own form of intrinsic atomic orbitals, and bond orders are Wiberg–Mayer indices in similar orbitals.", "spin_orbit_coupling": "Only degenerate radicals' first-order lowering is counted, from their PBE0 orbitals, or for a free atom from the DFT code's built-in PBE atom."}, "check_against_measurements": "This reaction counts as unchecked, as the check had too few cases like it. On 36 measured main-group bond enthalpies (nearly all to H, halogens or alkyls, and none of them to Ga or In), ωB97M-V is off by a mean of 10 kJ/mol (3.1%), and passes the marks that were set beforehand.", "check_of_the_search": "Of 139 random reactions that were searched again, with 2.5 times the effort and other random starts, 0 of 263 species and 2 of 32 saddles came out over 4 kJ/mol lower. The largest fall in a barrier was 41 kJ/mol (13%). The reaction enthalpies moved by a mean of 0.1 kJ/mol (0.04%). That leaves out 1 whose repeat hadn't ended.", "products_less_reactants": {"enthalpy_at_298_K_kJ_per_mol": {"ωB97M-V": 433.6, "PBE0-D3(BJ)": 404.7, "r²SCAN-D4": 401.9, "ωB97M(2)": 431.3, "CCSD(T)": 429.5}, "agreement": "The 5 values agree on its sign. They span 32 kJ/mol, or 7% of ωB97M-V's.", "its_parts_kJ_per_mol": {"ωB97M-V electronic energy": 445.6, "spin–orbit shift": 0.0, "PBE0-D3(BJ) zero-point energy": -12.7, "heating to 298 K": 0.6}, "PBE0-D3(BJ)_entropy_at_298_K_J_per_mol_K": 167, "ωB97M-V_Gibbs_energy_at_1_bar_kJ_per_mol": {"298 K": 384, "500 K": 347, "700 K": 311}, "D3(BJ)_dispersion's_part_of_PBE0's_value_kJ_per_mol": 8.9}, "the_broken_bond_in_PBE0-D3(BJ)": {"ligand": "OPh", "distances_Å": {"Al–O": 1.712}, "bond_order": 0.74, "relaxed_force_constant_N_per_m": 353, "ligand's_intrinsic_charge_e": -0.53, "ligand's_Bader_charge_e": -0.86, "electronic_energy_to_part_the_unrelaxed_fragments_kJ_per_mol": 442, "their_relaxation_afterwards_kJ_per_mol": {"the rest": -4, "the ligand": -23}}, "ceilings_on_the_rate": {"method": "A rough ceiling, as no path was searched: the equilibrium constant, times the rate at which the two products would rejoin if every collision of hard spheres 5 Å across did so, and at most kT/h. A barrier to rejoining, a change of spin or the need to line up makes the real rate lower, perhaps by powers of ten. It's the forward rate alone, in the high-pressure limit, so a small molecule at a reactor's pressure can be far slower, and a surface far faster. The rates aren't checked against measurements, and an error of 10 kJ/mol changes one 8-fold at 300 °C. The methods share their entropies, whose error can be tenfold too, and isn't in the spread.", "200 °C": {"log10_of_the_rate_per_s": {"ωB97M-V": -29.1, "PBE0-D3(BJ)": -25.9, "r²SCAN-D4": -25.6, "ωB97M(2)": -28.8, "CCSD(T)": -28.6}, "spread_across_methods_in_powers_of_ten": 3.5, "in_ωB97M-V": {"set_by": "the products' parting", "ΔH_kJ_per_mol": 432, "log10_of_the_prefactor_of_exp(−ΔH/RT)_per_s": 18.6}}, "300 °C": {"log10_of_the_rate_per_s": {"ωB97M-V": -20.7, "PBE0-D3(BJ)": -18.0, "r²SCAN-D4": -17.8, "ωB97M(2)": -20.5, "CCSD(T)": -20.3}, "spread_across_methods_in_powers_of_ten": 2.9, "in_ωB97M-V": {"set_by": "the products' parting", "ΔH_kJ_per_mol": 431, "log10_of_the_prefactor_of_exp(−ΔH/RT)_per_s": 18.6}}, "400 °C": {"log10_of_the_rate_per_s": {"ωB97M-V": -14.8, "PBE0-D3(BJ)": -12.5, "r²SCAN-D4": -12.3, "ωB97M(2)": -14.6, "CCSD(T)": -14.5}, "spread_across_methods_in_powers_of_ten": 2.5, "in_ωB97M-V": {"set_by": "the products' parting", "ΔH_kJ_per_mol": 430, "log10_of_the_prefactor_of_exp(−ΔH/RT)_per_s": 18.6}}}, "species": [{"species": "AlMe2(OPh)", "name": "dimethyl(phenoxo)aluminium", "formula": "C8H11AlO", "spin": "singlet", "starts_relaxed": {"by the learned potential": 32, "by DFT, until clearly higher": 2}, "in_PBE0-D3(BJ)": {"bonds_to_the_centre": [{"ligand": "Me", "count": 2, "distances_Å": {"Al–C": 1.945}, "bond_order": 0.82, "relaxed_force_constant_N_per_m": 235, "ligand's_intrinsic_charge_e": -0.38}, {"ligand": "OPh", "count": 1, "distances_Å": {"Al–O": 1.712}, "bond_order": 0.74, "relaxed_force_constant_N_per_m": 353, "ligand's_intrinsic_charge_e": -0.53}], "angles_degrees": {"C–Al–C": [126], "C–Al–O": [115, 119]}, "centre's_charge_e": {"intrinsic": 1.28, "Bader": 2.36}, "dipole_moment_D": 1.51, "highest_filled_level_eV": -6.39, "orbital_gap_eV": 5.87, "zero_point_energy_kJ_per_mol": 436.4, "entropy_at_298_K_J_per_mol_K": 454, "strongest_harmonic_infrared_bands_[cm⁻¹,km/mol]": [[730, 122], [765, 135], [940, 194], [1331, 369], [1540, 195]], "atoms_Å": "Al 0.000 0.000 0.000; C 1.717 0.865 -0.294; H 1.609 1.939 -0.460; H 2.401 0.712 0.545; H 2.210 0.452 -1.180; C -0.298 -1.679 0.926; H 0.054 -1.627 1.961; H -1.353 -1.954 0.942; H 0.257 -2.494 0.452; C -2.673 2.725 -0.917; C -2.955 3.861 -1.656; C -2.243 4.149 -2.812; C -1.244 3.280 -3.224; C -0.955 2.140 -2.492; C -1.665 1.855 -1.327; O -1.416 0.749 -0.604; H -3.225 2.491 -0.015; H -3.741 4.529 -1.324; H -2.468 5.038 -3.387; H -0.683 3.488 -4.127; H -0.180 1.457 -2.820"}}, {"species": "AlMe2", "name": "dimethylaluminium", "formula": "C2H6Al", "spin": "doublet", "⟨S²⟩_in_ωB97M-V": 0.751, "starts_relaxed": {"by the learned potential": 16, "by DFT, until clearly higher": 1}, "in_PBE0-D3(BJ)": {"bonds_to_the_centre": [{"ligand": "Me", "count": 2, "distances_Å": {"Al–C": 1.969}, "bond_order": 0.87, "relaxed_force_constant_N_per_m": 207, "ligand's_intrinsic_charge_e": -0.38}], "angles_degrees": {"C–Al–C": [118]}, "centre's_charge_e": {"intrinsic": 0.76, "Bader": 1.49}, "centre's_intrinsic_spin_population": 0.82, "dipole_moment_D": 0.43, "highest_filled_level_eV": -4.98, "orbital_gap_eV": 3.22, "zero_point_energy_kJ_per_mol": 182.5, "entropy_at_298_K_J_per_mol_K": 312, "strongest_harmonic_infrared_bands_[cm⁻¹,km/mol]": [[672, 60], [738, 74], [1185, 15], [3021, 20], [3096, 20]], "atoms_Å": "Al 0.000 0.000 0.000; C 1.318 0.238 1.444; H 0.907 0.658 2.362; H 1.767 -0.732 1.685; H 2.128 0.891 1.100; C 0.656 -0.666 -1.733; H 1.182 -1.616 -1.586; H -0.125 -0.820 -2.479; H 1.383 0.043 -2.143"}}, {"species": "OPh", "name": "phenoxyl radical", "formula": "C6H5O", "smiles": "[O]c1ccccc1", "spin": "doublet", "⟨S²⟩_in_ωB97M-V": 0.799}], "run_times": ["search over shapes, conformers and spins, with the learned potential OrbMol-v2, 3 runs (9 to 21 atoms): 22 to 107 s each on 4 vCPUs (AMD EPYC, Intel Xeon).", "PBE0-D3(BJ) relaxations and vibrations, in the DFT code (21 atoms): 211 s on 8 vCPUs (AMD EPYC).", "single points in four functionals, with PBE0's charges and bond orders, in the DFT code (21 atoms): 156 s on 8 vCPUs (AMD EPYC).", "PBE0-D3(BJ) relaxations and vibrations, in the DFT code, 2 runs (9 to 12 atoms): 30 to 124 s each on 4 vCPUs (AMD EPYC).", "single points in four functionals, with PBE0's charges and bond orders, in the DFT code, 2 runs (9 to 12 atoms): 47 to 112 s each on 4 vCPUs (AMD EPYC).", "CCSD(T) in a triple-zeta basis, and MP2 in a quadruple-zeta one, in the DFT code (21 atoms): 337 s on 32 vCPUs (AMD EPYC).", "CCSD(T) in a triple-zeta basis, and MP2 in a quadruple-zeta one, in the DFT code (9 atoms): 18 s on 8 vCPUs (AMD EPYC).", "CCSD(T) in a triple-zeta basis, and MP2 in a quadruple-zeta one, in the DFT code (12 atoms): 214 s on 16 vCPUs (AMD EPYC).", "PBE0-D3(BJ) single points of the two unrelaxed fragments, in the DFT code (9 atoms): 10 s on 8 vCPUs (AMD EPYC)."]}